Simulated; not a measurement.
{"material": "NbC on GaSb(001)", "family": "semiconductors under one contact", "design": {"semiconductor": "GaSb", "face": "(001)", "contact": "NbC"}, "name": "NbC on GaSb(001)", "semiconductor": "GaSb", "semiconductor_face": "(001)", "contact": "NbC", "contact_structure": "rock salt", "contact_space_group": "Fm-3m", "spin": "none, so any magnetic order is left out", "terminating_element": null, "segregated_element": null, "method": "Periodic cells of alternating semiconductor and contact, each with two interfaces and its own orientation of the contact, which takes the strain. The learned potential PET-MAD chose each cell's endings and arrangement. Our DFT code then relaxed all but the semiconductor's middle in r²SCAN (PAW, 480 eV). A barrier joins r²SCAN's Fermi level to the bulk's HSE06 band edges through the electrostatic potential in that middle, with spin–orbit coupling in the valence edge. It and the interface energy are means of the cell's two interfaces. The interface energy is against the bulk semiconductor and the strained contact, whose strain energy is the learned potential's, at the chemical potentials given, and against the pure element for any added atoms. A relaxation has settled once its forces are under 0.12 eV/Å and the next step promises under 0.03 eV, or once they are under 0.35 eV/Å and two steps have gained under 0.03 eV.", "check_against_measurements": {"summary": "The calculated electron barriers were compared with 84 published values, for cleanly laid metals and a few silicides on 16 semiconductors, and their difference between two semiconductors under one contact was 0.42 eV off (root mean square), or 0.38 eV without two partly finished cases. Diamond, SiC, GaN and ZnO were then set aside, as their barriers had been 0.6 to 1.2 eV off in separate checks of changing the contact, and on the other eleven it was 0.30 eV off, against 0.58 eV for predicting none, with barriers that were 0.16 eV too low on average, and nearly 0.4 eV on ZnS, ZnTe and CdTe. The difference between two contacts on one III–V crystal was worse than predicting none, and so was that between two nitrides or other such compounds on Si or Ge. On Ge, counting a later comparison, six of the seven contacts that were calculated under 0.35 eV measure 0.49 to 0.60. The ordered alloys, InAs, GaSb, AlSb, AlP, BP, BAs, BeTe, CdSe, the polar faces of CdS, compound contacts on any of these but Si and Ge, hole barriers, interface energies and the effect of changing the face are unchecked.", "properties": {"electron barrier": {"bar": "missed, with an error in a change of 0.42 eV, against a bar of 0.40 and 1.50 for predicting no change, once two partly finished cases are counted", "least_change_taken_as_resolved": "0.45 eV"}}, "failed": {"a barrier's change between two contacts on one III–V crystal": "an error in a change of 0.22 eV, against a bar of 0.40 and 0.17 for predicting no change", "a barrier's change between two nitrides or other such compounds on Si or Ge": "an error in a change of 0.36 eV, against a bar of 0.40 and 0.26 for predicting no change"}}, "notes": ["every interface is clean and at 0 K; the search lets the outer 3 to 4 Å of each crystal mix, which for a reactive metal can take up most or all of the contact, as that may be only 11 Å thick", "the search is short and can miss the lowest arrangement, and the barriers have no image lowering or band bending", "the k-mesh is shifted to leave out the zone's centre, so states at a band's very edge aren't sampled; a negative barrier means that the Fermi level lies in the band, and its size is rough", "VASP supplied the band edges' small steps from the k-mesh to the true extrema, and the spin–orbit shift"], "caution": "Some of these results are doubtful; see the notes after them.", "electron_barrier_eV": 0.28, "hole_barrier_eV": 0.26, "hse06_band_gap_eV": 0.54, "interface_energy_J_per_m2": 1.19, "values_are": "means over the cells", "cells_without_a_result": 0, "barrier_standard_error_eV": 0.08, "barrier_standard_error_is": "from the 0.14 eV by which such a contact's cells usually scatter", "chemical_potentials_against_the_elements_eV": {"Ga": -0.23, "Sb": -0.23, "Nb": -0.69, "C": -0.69}, "cells": [{"contact_face": "(110)", "contact_strains_percent": [2.6, -3.2], "area_angstrom2": 56.4, "formula": "C25Ga25Nb33Sb27", "electron_barrier_eV": 0.27, "hole_barrier_eV": 0.27, "interface_energy_J_per_m2": 1.14, "rough_electron_barriers_at_the_semiconductors_upper_and_lower_faces_from_the_field_in_its_middle_eV": [0.13, 0.4], "k_mesh": [6, 4, 1], "largest_force_eV_per_angstrom": 0.081, "relaxation_settled": true, "thickest_mixed_layer_angstrom": 0.5, "contact_atoms": 58, "contact_atoms_over_3.6_angstrom_from_the_semiconductors": 39, "structure_from_the_learned_potential": {"lattice_angstrom": [[4.336, 4.336, 0.0], [-8.672, 4.336, 0.0], [4.127, -1.107, 38.975]], "species": ["C", "C", "C", "C", "Nb", "Nb", "Nb", "Nb", "Nb", "Nb", "Nb", "Nb", "C", "C", "C", "C", "Nb", "Nb", "Nb", "C", "Nb", "Sb", "Sb", "Sb", "Nb", "Ga", "Ga", "Ga", "Sb", "Sb", "Sb", "Ga", "Ga", "Ga", "Sb", "Sb", "Sb", "Ga", "Ga", "Ga", "Sb", "Sb", "Sb", "Ga", "Ga", "Ga", "Sb", "Sb", "Sb", "Ga", "Ga", "Ga", "Sb", "Sb", "Sb", "Ga", "Ga", "Ga", "Sb", "Sb", "Sb", "Ga", "Ga", "Ga", "Sb", "Sb", "Sb", "Ga", "Ga", "Ga", "Sb", "Sb", "Sb", "Ga", "Nb", "Nb", "Nb", "Nb", "C", "C", "C", "C", "Nb", "Nb", "Nb", "Nb", "Nb", "Nb", "Nb", "Nb", "C", "C", "C", "C", "Nb", "Nb", "Nb", "Nb", "C", "C", "C", "C", "Nb", "Nb", "Nb", "Nb", "C", "C", "C", "C"], "cartesian_positions_angstrom": [[-4.208, 3.138, -17.784], [3.396, 4.247, -17.751], [1.23, 2.06, -17.751], [-2.042, 5.304, -17.726], [-3.656, 6.96, -17.701], [-0.389, 3.689, -17.68], [-5.804, 4.762, -17.693], [-2.583, 1.54, -17.682], [2.312, 3.153, -16.271], [0.146, 0.985, -16.235], [-3.123, 4.219, -16.23], [-0.97, 6.381, -16.184], [-6.901, 3.689, -16.099], [-4.723, 5.874, -16.097], [-1.481, 2.608, -16.085], [0.686, 4.792, -16.078], [-0.48, 3.77, -14.63], [-5.826, 4.828, -14.643], [-3.568, 6.863, -14.62], [-2.076, 5.274, -14.608], [-2.504, 1.508, -14.595], [2.193, 3.204, -13.339], [0.198, 0.915, -13.263], [-0.611, 6.707, -13.189], [-2.91, 4.43, -12.924], [-5.13, 5.574, -11.983], [-2.019, 2.071, -11.745], [-2.713, 6.554, -11.269], [2.211, 4.247, -10.094], [-2.175, 4.205, -9.97], [-6.548, 4.422, -9.928], [0.106, 4.37, -8.518], [-4.364, 4.257, -8.42], [4.229, 4.424, -8.419], [-4.328, 6.508, -6.94], [0.001, 2.233, -6.894], [-0.006, 6.469, -6.881], [-2.168, 2.168, -5.366], [-2.168, 6.504, -5.366], [2.168, 2.168, -5.366], [-2.168, 4.336, -3.833], [-6.504, 4.336, -3.833], [2.168, 4.336, -3.833], [4.336, 4.336, -2.3], [0.0, 4.336, -2.3], [-4.336, 4.336, -2.3], [0.0, 2.168, -0.766], [0.0, 6.504, -0.766], [-4.336, 6.504, -0.766], [-2.168, 6.504, 0.766], [2.168, 2.168, 0.766], [-2.168, 2.168, 0.766], [-6.504, 4.336, 2.3], [2.168, 4.336, 2.3], [-2.168, 4.336, 2.3], [0.0, 4.336, 3.833], [-4.336, 4.336, 3.833], [0.0, 0.0, 3.833], [0.0, 6.504, 5.366], [-4.336, 6.504, 5.366], [0.0, 2.168, 5.366], [2.166, 2.07, 6.894], [-2.168, 2.259, 6.903], [-2.169, 6.513, 6.903], [2.175, 4.319, 8.284], [-2.346, 4.414, 8.521], [-6.33, 4.277, 8.556], [-0.008, 4.483, 9.73], [-4.323, 8.584, 9.768], [-4.345, 4.268, 10.521], [-0.367, 2.217, 11.007], [-4.892, 6.939, 11.914], [0.423, 5.864, 12.005], [-7.008, 4.713, 12.193], [-4.456, 4.233, 13.223], [1.125, 3.046, 13.322], [-2.258, 6.447, 13.331], [-1.194, 0.945, 13.352], [-0.074, 2.046, 14.725], [-3.306, 5.285, 14.718], [-5.505, 3.148, 14.75], [2.082, 4.207, 14.812], [0.476, 5.831, 14.879], [-1.7, 3.682, 14.874], [-4.956, 6.926, 14.905], [-7.114, 4.758, 14.936], [-4.397, 4.214, 16.326], [0.998, 3.127, 16.348], [-2.239, 6.381, 16.342], [-1.155, 0.972, 16.357], [-2.768, 2.609, 16.383], [-0.633, 4.74, 16.385], [-6.03, 5.839, 16.425], [-3.87, 8.004, 16.424], [-1.698, 3.678, 18.027], [-4.95, 6.928, 18.022], [0.47, 5.843, 17.985], [-7.116, 4.754, 18.035], [-3.321, 5.3, 17.984], [2.09, 4.211, 17.987], [-5.487, 3.129, 17.982], [-0.08, 2.041, 18.007], [-2.237, 6.388, 19.601], [-1.158, 0.955, 19.624], [-4.407, 4.221, 19.606], [1.01, 3.123, 19.609], [-3.866, 8.005, 19.649], [-2.782, 2.583, 19.628], [-6.029, 5.844, 19.65], [-0.604, 4.761, 19.63]]}, "structure_relaxed_in_r2scan": {"lattice_angstrom": [[4.336, 4.336, 0.0], [-8.672, 4.336, 0.0], [4.114, -0.965, 38.96]], "species": ["C", "C", "C", "C", "Nb", "Nb", "Nb", "Nb", "Nb", "Nb", "Nb", "Nb", "C", "C", "C", "C", "Nb", "Nb", "Nb", "C", "Nb", "Sb", "Sb", "Sb", "Nb", "Ga", "Ga", "Ga", "Sb", "Sb", "Sb", "Ga", "Ga", "Ga", "Sb", "Sb", "Sb", "Ga", "Ga", "Ga", "Sb", "Sb", "Sb", "Ga", "Ga", "Ga", "Sb", "Sb", "Sb", "Ga", "Ga", "Ga", "Sb", "Sb", "Sb", "Ga", "Ga", "Ga", "Sb", "Sb", "Sb", "Ga", "Ga", "Ga", "Sb", "Sb", "Sb", "Ga", "Ga", "Ga", "Sb", "Sb", "Sb", "Ga", "Nb", "Nb", "Nb", "Nb", "C", "C", "C", "C", "Nb", "Nb", "Nb", "Nb", "Nb", "Nb", "Nb", "Nb", "C", "C", "C", "C", "Nb", "Nb", "Nb", "Nb", "C", "C", "C", "C", "Nb", "Nb", "Nb", "Nb", "C", "C", "C", "C"], "cartesian_positions_angstrom": [[-4.243, 3.075, -17.738], [3.367, 4.166, -17.724], [1.185, 1.996, -17.728], [-2.071, 5.236, -17.709], [-3.705, 6.88, -17.715], [-0.421, 3.606, -17.716], [-5.858, 4.708, -17.689], [-2.599, 1.449, -17.678], [2.282, 3.082, -16.258], [0.104, 0.93, -16.238], [-3.155, 4.146, -16.205], [-0.996, 6.318, -16.195], [-6.94, 3.606, -16.1], [-4.763, 5.793, -16.106], [-1.518, 2.54, -16.092], [0.646, 4.72, -16.083], [-0.531, 3.741, -14.652], [-5.889, 4.761, -14.662], [-3.579, 6.756, -14.661], [-2.121, 5.206, -14.581], [-2.514, 1.418, -14.605], [2.146, 3.113, -13.335], [0.139, 0.816, -13.237], [-0.573, 6.71, -13.227], [-2.881, 4.402, -12.844], [-5.109, 5.512, -12.01], [-2.051, 2.069, -11.712], [-2.643, 6.508, -11.246], [2.226, 4.242, -10.108], [-2.166, 4.162, -9.892], [-6.523, 4.42, -9.963], [0.129, 4.37, -8.499], [-4.372, 4.283, -8.393], [4.24, 4.441, -8.426], [-4.331, 6.532, -6.928], [0.012, 2.235, -6.888], [-0.008, 6.476, -6.876], [-2.168, 2.168, -5.366], [-2.168, 6.504, -5.366], [2.168, 2.168, -5.366], [-2.168, 4.336, -3.833], [-6.504, 4.336, -3.833], [2.168, 4.336, -3.833], [4.336, 4.336, -2.3], [0.0, 4.336, -2.3], [-4.336, 4.336, -2.3], [0.0, 2.168, -0.766], [0.0, 6.504, -0.766], [-4.336, 6.504, -0.766], [-2.168, 6.504, 0.766], [2.168, 2.168, 0.766], [-2.168, 2.168, 0.766], [-6.504, 4.336, 2.3], [2.168, 4.336, 2.3], [-2.168, 4.336, 2.3], [0.0, 4.336, 3.833], [-4.336, 4.336, 3.833], [0.0, 0.0, 3.833], [0.0, 6.504, 5.366], [-4.336, 6.504, 5.366], [0.0, 2.168, 5.366], [2.16, 2.064, 6.89], [-2.162, 2.238, 6.909], [-2.161, 6.464, 6.892], [2.175, 4.305, 8.293], [-2.279, 4.385, 8.55], [-6.269, 4.236, 8.486], [0.047, 4.464, 9.832], [-4.261, 8.505, 9.698], [-4.308, 4.299, 10.502], [-0.292, 2.117, 10.999], [-4.9, 7.036, 11.932], [0.408, 5.926, 12.095], [-7.048, 4.846, 12.25], [-4.516, 4.311, 13.278], [1.0, 3.117, 13.416], [-2.3, 6.524, 13.357], [-1.241, 1.016, 13.433], [-0.155, 2.13, 14.822], [-3.34, 5.342, 14.734], [-5.546, 3.202, 14.795], [2.038, 4.258, 14.854], [0.419, 5.901, 14.949], [-1.754, 3.748, 14.947], [-4.991, 6.994, 14.931], [-7.166, 4.831, 14.979], [-4.444, 4.277, 16.386], [0.948, 3.196, 16.425], [-2.296, 6.438, 16.405], [-1.206, 1.031, 16.427], [-2.83, 2.661, 16.417], [-0.674, 4.817, 16.418], [-6.068, 5.905, 16.434], [-3.919, 8.068, 16.429], [-1.741, 3.723, 18.021], [-5.012, 7.002, 18.015], [0.424, 5.892, 18.012], [-7.166, 4.821, 18.049], [-3.369, 5.365, 18.025], [2.038, 4.278, 18.05], [-5.543, 3.196, 18.024], [-0.124, 2.106, 18.057], [-2.294, 6.447, 19.633], [-1.209, 1.026, 19.646], [-4.454, 4.28, 19.632], [0.952, 3.189, 19.643], [-3.907, 8.072, 19.638], [-2.83, 2.65, 19.628], [-6.078, 5.903, 19.64], [-0.659, 4.821, 19.631]]}}, {"contact_face": "(100)", "contact_strains_percent": [2.0, 2.0], "area_angstrom2": 94.0, "formula": "C47Ga40Nb55Sb44", "electron_barrier_eV": 0.42, "hole_barrier_eV": 0.12, "interface_energy_J_per_m2": 1.33, "k_mesh": [4, 4, 1], "largest_force_eV_per_angstrom": 0.114, "relaxation_settled": true, "thickest_mixed_layer_angstrom": 0.9, "contact_atoms": 102, "contact_atoms_over_3.6_angstrom_from_the_semiconductors": 73, "structure_from_the_learned_potential": {"lattice_angstrom": [[4.336, 8.672, 0.0], [-8.672, 4.336, 0.0], [-4.452, 1.122, 39.45]], "species": ["C", "C", "C", "C", "C", "C", "C", "C", "C", "Nb", "Nb", "Nb", "Nb", "Nb", "Nb", "Nb", "Nb", "Nb", "Nb", "Nb", "Nb", "Nb", "Nb", "Nb", "Nb", "C", "Nb", "Nb", "C", "C", "C", "C", "Ga", "Sb", "Sb", "Sb", "Nb", "Ga", "Ga", "Sb", "Ga", "Ga", "Sb", "Sb", "Sb", "Sb", "Sb", "Ga", "Ga", "Ga", "Ga", "Ga", "Sb", "Sb", "Sb", "Sb", "Sb", "Ga", "Ga", "Ga", "Ga", "Ga", "Sb", "Sb", "Sb", "Sb", "Sb", "Ga", "Ga", "Ga", "Ga", "Ga", "Sb", "Sb", "Sb", "Sb", "Sb", "Ga", "Ga", "Ga", "Ga", "Ga", "Sb", "Sb", "Sb", "Sb", "Sb", "Ga", "Ga", "Ga", "Ga", "Ga", "Sb", "Sb", "Sb", "Sb", "Sb", "Ga", "Ga", "Ga", "Ga", "Ga", "Sb", "Sb", "Sb", "Sb", "Sb", "Ga", "Ga", "Ga", "Ga", "Ga", "Sb", "Sb", "Sb", "Sb", "Sb", "C", "C", "C", "C", "C", "C", "Nb", "Nb", "Nb", "Nb", "Nb", "Nb", "Nb", "Nb", "Nb", "Nb", "Nb", "Nb", "Nb", "C", "C", "Nb", "Nb", "Nb", "Nb", "C", "C", "Nb", "C", "C", "C", "C", "C", "Nb", "Nb", "Nb", "Nb", "Nb", "Nb", "Nb", "Nb", "Nb", "C", "C", "C", "C", "C", "C", "C", "C", "C", "Nb", "Nb", "Nb", "Nb", "Nb", "Nb", "Nb", "Nb", "Nb", "C", "C", "C", "C", "C", "C", "C", "C", "C"], "cartesian_positions_angstrom": [[1.306, 3.955, -16.607], [-4.485, 6.853, -16.606], [-0.141, 8.308, -16.595], [-0.132, 1.076, -16.593], [-5.92, 3.966, -16.552], [2.742, 6.855, -16.553], [-1.596, 5.402, -16.534], [-3.02, 9.747, -16.522], [-3.023, 2.519, -16.517], [-3.777, 11.885, -16.661], [-0.901, 3.263, -16.669], [-3.713, 4.676, -16.633], [0.574, 6.08, -16.631], [-0.861, 10.543, -16.595], [-2.358, 7.534, -16.622], [-5.191, 9.064, -16.631], [2.095, 9.048, -16.624], [-6.644, 6.127, -16.537], [-0.144, 8.292, -14.55], [1.276, 3.998, -14.531], [-4.456, 6.922, -14.509], [-0.109, 0.998, -14.494], [-6.001, 3.93, -14.459], [-2.832, 9.655, -14.428], [2.512, 6.945, -14.422], [-6.631, 6.154, -14.392], [-3.074, 2.304, -14.377], [-1.5, 5.594, -14.348], [0.546, 6.163, -14.345], [-2.282, 7.61, -14.336], [1.991, 9.002, -14.32], [-0.824, 10.427, -14.236], [-5.218, 9.082, -13.181], [-3.852, 4.747, -12.857], [-0.6, 3.074, -12.636], [-3.818, 11.934, -12.615], [-6.436, 6.376, -12.313], [-1.0, 10.798, -11.975], [1.809, 6.541, -11.601], [-0.978, 6.311, -11.507], [-2.788, 2.199, -11.234], [-4.15, 7.195, -11.212], [-2.11, 8.783, -10.295], [2.069, 4.213, -10.159], [-6.447, 4.373, -10.134], [2.199, 8.644, -9.961], [-2.223, 4.35, -9.718], [-4.413, 8.711, -8.56], [-8.565, 4.333, -8.519], [0.021, 8.651, -8.45], [0.047, 4.239, -8.356], [-4.495, 4.44, -8.351], [-0.016, 10.857, -6.922], [-4.342, 6.604, -6.889], [-4.324, 10.85, -6.953], [0.017, 2.088, -6.873], [-0.005, 6.48, -6.914], [2.168, 6.504, -5.366], [-2.168, 2.168, -5.366], [-2.168, 6.504, -5.366], [-2.168, 10.84, -5.366], [-6.504, 6.504, -5.366], [2.168, 8.672, -3.833], [-2.168, 4.336, -3.833], [-2.168, 8.672, -3.833], [-6.504, 4.336, -3.833], [-6.504, 8.672, -3.833], [-4.336, 8.672, -2.3], [0.0, 0.0, -2.3], [0.0, 4.336, -2.3], [0.0, 8.672, -2.3], [-4.336, 4.336, -2.3], [-4.336, 10.84, -0.766], [0.0, 2.168, -0.766], [0.0, 6.504, -0.766], [0.0, 10.84, -0.766], [-4.336, 6.504, -0.766], [-2.168, 6.504, 0.766], [-2.168, 10.84, 0.766], [-6.504, 6.504, 0.766], [2.168, 6.504, 0.766], [-2.168, 2.168, 0.766], [-2.168, 8.672, 2.3], [-6.504, 4.336, 2.3], [-6.504, 8.672, 2.3], [2.168, 8.672, 2.3], [-2.168, 4.336, 2.3], [0.0, 4.336, 3.833], [0.0, 8.672, 3.833], [-4.336, 4.336, 3.833], [-4.336, 8.672, 3.833], [0.0, 0.0, 3.833], [0.0, 6.504, 5.366], [0.0, 10.84, 5.366], [-4.336, 6.504, 5.366], [-4.336, 10.84, 5.366], [0.0, 2.168, 5.366], [-6.528, 6.464, 6.943], [2.129, 6.552, 6.935], [-2.151, 2.046, 6.945], [-2.167, 6.462, 6.911], [-2.135, 10.956, 6.818], [-2.095, 8.794, 8.245], [2.126, 4.352, 8.42], [-2.277, 4.236, 8.425], [-6.543, 4.287, 8.539], [2.219, 8.607, 8.663], [-4.272, 9.202, 9.686], [-0.11, 4.58, 9.835], [-4.246, 11.771, 9.913], [-0.087, 8.944, 10.026], [-4.373, 4.443, 10.116], [-3.788, 6.966, 11.168], [-0.916, 6.73, 11.216], [-4.43, 2.23, 12.026], [-0.17, 3.588, 12.336], [-3.287, 12.346, 12.407], [-4.604, 9.413, 13.907], [-3.146, 5.102, 13.896], [1.21, 6.549, 13.924], [-1.72, 8.003, 13.915], [-6.025, 6.541, 13.937], [2.606, 9.392, 13.945], [-2.511, 9.967, 13.975], [-5.228, 4.55, 13.986], [-1.03, 5.95, 14.021], [-2.4, 2.9, 14.005], [-3.894, 7.244, 14.079], [0.543, 8.606, 14.078], [2.045, 4.399, 14.088], [0.431, 1.48, 14.083], [3.222, 7.241, 14.122], [-3.11, 5.054, 16.176], [2.646, 9.479, 16.196], [-6.084, 6.512, 16.206], [-1.704, 7.993, 16.217], [-2.423, 10.164, 16.08], [-5.317, 4.366, 16.092], [1.119, 6.482, 16.235], [-4.549, 9.44, 16.228], [-0.288, 10.888, 16.244], [-3.122, 12.319, 16.282], [0.468, 8.698, 16.148], [-2.432, 2.922, 16.118], [-0.267, 3.65, 16.296], [1.915, 4.364, 16.157], [-0.989, 5.813, 16.18], [3.351, 7.257, 16.18], [0.461, 1.473, 16.187], [-3.875, 7.245, 16.198], [1.948, 4.374, 18.363], [-3.878, 7.259, 18.367], [-1.002, 5.839, 18.399], [0.452, 1.47, 18.395], [-5.283, 4.399, 18.351], [-2.451, 2.911, 18.328], [3.325, 7.256, 18.365], [-2.434, 10.114, 18.34], [0.485, 8.702, 18.365], [2.632, 9.428, 18.45], [-3.142, 12.31, 18.405], [-0.267, 10.872, 18.381], [1.182, 6.529, 18.451], [-4.59, 9.432, 18.435], [-1.7, 7.982, 18.439], [-0.262, 3.645, 18.404], [-6.046, 6.53, 18.443], [-3.145, 5.083, 18.422], [-6.023, 6.569, 20.69], [-3.139, 5.076, 20.681], [-0.27, 3.642, 20.664], [-3.166, 12.283, 20.678], [-0.247, 10.876, 20.659], [2.633, 9.432, 20.71], [-4.593, 9.431, 20.675], [-1.735, 7.994, 20.689], [1.222, 6.522, 20.705], [3.356, 7.259, 20.632], [-2.421, 10.147, 20.596], [0.465, 8.693, 20.647], [1.908, 4.363, 20.608], [-3.873, 7.249, 20.608], [-0.975, 5.816, 20.665], [0.472, 1.467, 20.679], [-5.322, 4.367, 20.637], [-2.425, 2.914, 20.6]]}, "structure_relaxed_in_r2scan": {"lattice_angstrom": [[4.336, 8.672, 0.0], [-8.672, 4.336, 0.0], [-4.408, 1.126, 39.412]], "species": ["C", "C", "C", "C", "C", "C", "C", "C", "C", "Nb", "Nb", "Nb", "Nb", "Nb", "Nb", "Nb", "Nb", "Nb", "Nb", "Nb", "Nb", "Nb", "Nb", "Nb", "Nb", "C", "Nb", "Nb", "C", "C", "C", "C", "Ga", "Sb", "Sb", "Sb", "Nb", "Ga", "Ga", "Sb", "Ga", "Ga", "Sb", "Sb", "Sb", "Sb", "Sb", "Ga", "Ga", "Ga", "Ga", "Ga", "Sb", "Sb", "Sb", "Sb", "Sb", "Ga", "Ga", "Ga", "Ga", "Ga", "Sb", "Sb", "Sb", "Sb", "Sb", "Ga", "Ga", "Ga", "Ga", "Ga", "Sb", "Sb", "Sb", "Sb", "Sb", "Ga", "Ga", "Ga", "Ga", "Ga", "Sb", "Sb", "Sb", "Sb", "Sb", "Ga", "Ga", "Ga", "Ga", "Ga", "Sb", "Sb", "Sb", "Sb", "Sb", "Ga", "Ga", "Ga", "Ga", "Ga", "Sb", "Sb", "Sb", "Sb", "Sb", "Ga", "Ga", "Ga", "Ga", "Ga", "Sb", "Sb", "Sb", "Sb", "Sb", "C", "C", "C", "C", "C", "C", "Nb", "Nb", "Nb", "Nb", "Nb", "Nb", "Nb", "Nb", "Nb", "Nb", "Nb", "Nb", "Nb", "C", "C", "Nb", "Nb", "Nb", "Nb", "C", "C", "Nb", "C", "C", "C", "C", "C", "Nb", "Nb", "Nb", "Nb", "Nb", "Nb", "Nb", "Nb", "Nb", "C", "C", "C", "C", "C", "C", "C", "C", "C", "Nb", "Nb", "Nb", "Nb", "Nb", "Nb", "Nb", "Nb", "Nb", "C", "C", "C", "C", "C", "C", "C", "C", "C"], "cartesian_positions_angstrom": [[1.262, 3.943, -16.598], [-4.536, 6.855, -16.615], [-0.183, 8.308, -16.58], [-0.162, 1.079, -16.571], [-5.972, 3.983, -16.549], [2.684, 6.863, -16.558], [-1.618, 5.421, -16.56], [-3.034, 9.743, -16.535], [-3.073, 2.503, -16.516], [-3.846, 11.859, -16.639], [-0.971, 3.275, -16.647], [-3.728, 4.665, -16.633], [0.547, 6.085, -16.65], [-0.895, 10.569, -16.584], [-2.386, 7.535, -16.647], [-5.227, 9.086, -16.647], [2.048, 9.036, -16.621], [-6.683, 6.117, -16.538], [-0.189, 8.29, -14.539], [1.223, 4.019, -14.539], [-4.463, 6.934, -14.551], [-0.17, 0.946, -14.485], [-6.042, 3.922, -14.457], [-2.88, 9.631, -14.456], [2.448, 6.939, -14.426], [-6.654, 6.181, -14.353], [-3.112, 2.306, -14.37], [-1.551, 5.606, -14.383], [0.486, 6.16, -14.385], [-2.312, 7.594, -14.377], [1.932, 9.004, -14.342], [-0.856, 10.404, -14.262], [-5.286, 9.036, -13.173], [-3.91, 4.801, -12.847], [-0.607, 3.032, -12.654], [-3.93, 11.774, -12.71], [-6.329, 6.477, -12.296], [-0.948, 10.878, -12.02], [1.809, 6.51, -11.546], [-0.996, 6.303, -11.501], [-2.78, 2.166, -11.246], [-4.082, 7.369, -11.309], [-1.997, 8.81, -10.313], [2.061, 4.203, -10.122], [-6.456, 4.381, -10.219], [2.195, 8.624, -9.944], [-2.182, 4.323, -9.712], [-4.448, 8.702, -8.516], [-8.54, 4.302, -8.537], [0.041, 8.674, -8.397], [0.078, 4.238, -8.321], [-4.524, 4.455, -8.415], [-0.011, 10.896, -6.919], [-4.34, 6.579, -6.887], [-4.318, 10.848, -6.945], [0.022, 2.064, -6.871], [-0.007, 6.484, -6.899], [2.168, 6.504, -5.366], [-2.168, 2.168, -5.366], [-2.168, 6.504, -5.366], [-2.168, 10.84, -5.366], [-6.504, 6.504, -5.366], [2.168, 8.672, -3.833], [-2.168, 4.336, -3.833], [-2.168, 8.672, -3.833], [-6.504, 4.336, -3.833], [-6.504, 8.672, -3.833], [-4.336, 8.672, -2.3], [0.0, 0.0, -2.3], [0.0, 4.336, -2.3], [0.0, 8.672, -2.3], [-4.336, 4.336, -2.3], [-4.336, 10.84, -0.766], [0.0, 2.168, -0.766], [0.0, 6.504, -0.766], [0.0, 10.84, -0.766], [-4.336, 6.504, -0.766], [-2.168, 6.504, 0.766], [-2.168, 10.84, 0.766], [-6.504, 6.504, 0.766], [2.168, 6.504, 0.766], [-2.168, 2.168, 0.766], [-2.168, 8.672, 2.3], [-6.504, 4.336, 2.3], [-6.504, 8.672, 2.3], [2.168, 8.672, 2.3], [-2.168, 4.336, 2.3], [0.0, 4.336, 3.833], [0.0, 8.672, 3.833], [-4.336, 4.336, 3.833], [-4.336, 8.672, 3.833], [0.0, 0.0, 3.833], [0.0, 6.504, 5.366], [0.0, 10.84, 5.366], [-4.336, 6.504, 5.366], [-4.336, 10.84, 5.366], [0.0, 2.168, 5.366], [-6.528, 6.479, 6.933], [2.127, 6.563, 6.931], [-2.151, 2.028, 6.939], [-2.17, 6.461, 6.911], [-2.135, 10.97, 6.806], [-2.114, 8.797, 8.229], [2.106, 4.362, 8.41], [-2.272, 4.218, 8.415], [-6.543, 4.304, 8.518], [2.258, 8.608, 8.684], [-4.293, 9.192, 9.681], [-0.11, 4.577, 9.862], [-4.194, 11.746, 9.91], [-0.09, 8.923, 9.991], [-4.368, 4.465, 10.101], [-3.809, 6.965, 11.145], [-0.944, 6.746, 11.204], [-4.453, 2.215, 12.043], [-0.174, 3.635, 12.402], [-3.237, 12.33, 12.411], [-4.589, 9.397, 13.939], [-3.158, 5.128, 13.952], [1.237, 6.599, 13.963], [-1.726, 7.991, 13.942], [-5.98, 6.541, 13.979], [2.606, 9.402, 13.972], [-2.499, 9.951, 13.984], [-5.226, 4.57, 14.02], [-1.036, 5.951, 14.018], [-2.394, 2.889, 14.039], [-3.886, 7.249, 14.075], [0.551, 8.628, 14.079], [2.074, 4.391, 14.083], [0.436, 1.464, 14.103], [3.26, 7.261, 14.115], [-3.057, 5.024, 16.187], [2.669, 9.51, 16.194], [-6.115, 6.536, 16.202], [-1.689, 8.003, 16.222], [-2.415, 10.127, 16.102], [-5.292, 4.404, 16.122], [1.12, 6.445, 16.218], [-4.521, 9.476, 16.236], [-0.344, 10.886, 16.221], [-3.082, 12.263, 16.244], [0.493, 8.7, 16.156], [-2.434, 2.908, 16.136], [-0.244, 3.697, 16.27], [1.95, 4.367, 16.155], [-0.994, 5.836, 16.19], [3.342, 7.28, 16.171], [0.464, 1.465, 16.18], [-3.863, 7.258, 16.204], [1.94, 4.364, 18.369], [-3.876, 7.251, 18.393], [-1.008, 5.824, 18.4], [0.453, 1.456, 18.382], [-5.28, 4.405, 18.344], [-2.439, 2.906, 18.365], [3.342, 7.281, 18.362], [-2.41, 10.142, 18.348], [0.518, 8.717, 18.376], [2.639, 9.422, 18.413], [-3.136, 12.325, 18.383], [-0.252, 10.874, 18.361], [1.188, 6.542, 18.417], [-4.584, 9.432, 18.411], [-1.693, 7.986, 18.417], [-0.252, 3.646, 18.374], [-6.036, 6.529, 18.412], [-3.14, 5.094, 18.396], [-6.045, 6.568, 20.643], [-3.139, 5.054, 20.638], [-0.266, 3.634, 20.624], [-3.157, 12.278, 20.648], [-0.241, 10.876, 20.642], [2.634, 9.455, 20.66], [-4.582, 9.42, 20.622], [-1.72, 8.015, 20.633], [1.227, 6.517, 20.661], [3.364, 7.26, 20.624], [-2.421, 10.155, 20.583], [0.475, 8.703, 20.64], [1.921, 4.374, 20.581], [-3.87, 7.26, 20.593], [-0.981, 5.816, 20.63], [0.474, 1.465, 20.647], [-5.314, 4.371, 20.63], [-2.422, 2.923, 20.606]]}}, {"contact_face": "(100)", "contact_strains_percent": [-3.2, -3.2], "area_angstrom2": 37.6, "formula": "C19Ga14Nb26Sb16", "electron_barrier_eV": 0.16, "hole_barrier_eV": 0.38, "interface_energy_J_per_m2": 1.09, "rough_electron_barriers_at_the_semiconductors_upper_and_lower_faces_from_the_field_in_its_middle_eV": [0.35, -0.03], "k_mesh": [4, 4, 1], "largest_force_eV_per_angstrom": 0.097, "relaxation_settled": true, "thickest_mixed_layer_angstrom": 0.2, "contact_atoms": 45, "contact_atoms_over_3.6_angstrom_from_the_semiconductors": 35, "structure_from_the_learned_potential": {"lattice_angstrom": [[4.336, 4.336, 0.0], [-4.336, 4.336, 0.0], [2.298, 0.004, 36.785]], "species": ["C", "C", "C", "C", "Nb", "Nb", "Nb", "Nb", "Nb", "Nb", "Nb", "Nb", "C", "C", "Sb", "Sb", "Nb", "Ga", "Ga", "Sb", "Sb", "Ga", "Ga", "Sb", "Sb", "Ga", "Ga", "Sb", "Sb", "Ga", "Ga", "Sb", "Sb", "Ga", "Ga", "Sb", "Sb", "Ga", "Ga", "Sb", "Sb", "Ga", "Nb", "Sb", "Sb", "Ga", "C", "Nb", "Nb", "Nb", "Nb", "Nb", "Nb", "C", "C", "C", "C", "Nb", "Nb", "C", "C", "C", "C", "Nb", "Nb", "Nb", "Nb", "C", "C", "C", "C", "Nb", "Nb", "Nb", "Nb"], "cartesian_positions_angstrom": [[0.001, 8.66, -14.464], [0.0, 4.324, -14.472], [2.17, 6.494, -14.419], [-2.169, 6.494, -14.417], [-2.166, 4.327, -14.512], [2.167, 4.326, -14.512], [0.001, 6.494, -14.429], [0.002, 2.159, -14.334], [0.002, 8.621, -12.342], [0.003, 4.362, -12.345], [2.139, 6.494, -12.238], [-2.142, 6.492, -12.233], [-0.002, 2.156, -12.176], [-0.002, 6.492, -12.155], [-2.168, 4.325, -10.217], [2.17, 4.329, -10.218], [0.001, 2.174, -10.105], [0.003, 4.343, -8.472], [0.004, 8.669, -8.479], [0.001, 2.166, -6.866], [0.0, 6.507, -6.964], [-2.168, 2.168, -5.366], [2.168, 2.168, -5.366], [-2.168, 4.336, -3.833], [2.168, 4.336, -3.833], [0.0, 0.0, -2.3], [0.0, 4.336, -2.3], [0.0, 2.168, -0.766], [0.0, 6.504, -0.766], [-2.168, 2.168, 0.766], [2.168, 2.168, 0.766], [-2.168, 4.336, 2.3], [2.168, 4.336, 2.3], [0.0, 0.0, 3.833], [0.0, 4.336, 3.833], [0.0, 2.168, 5.366], [0.0, 6.504, 5.366], [-2.159, 2.149, 6.92], [2.176, 2.187, 6.922], [-2.666, 4.333, 8.33], [2.369, 4.339, 8.582], [-0.146, 4.336, 9.287], [-2.077, 4.331, 11.173], [0.117, 2.159, 11.255], [0.118, 6.506, 11.258], [2.326, 4.328, 11.506], [-2.043, 4.331, 13.298], [-2.038, 6.514, 13.336], [-2.037, 2.149, 13.334], [0.144, 4.33, 13.336], [-4.23, 4.33, 13.36], [-2.038, 4.33, 15.457], [2.292, 4.332, 15.56], [0.124, 4.332, 15.479], [-2.041, 2.163, 15.474], [-2.041, 6.497, 15.475], [-4.208, 4.332, 15.491], [0.127, 6.501, 15.618], [0.128, 2.164, 15.619], [0.128, 6.498, 17.826], [2.297, 4.33, 17.808], [-2.039, 4.332, 17.807], [0.129, 2.163, 17.826], [-2.04, 2.169, 17.726], [-4.204, 4.332, 17.736], [0.126, 4.332, 17.736], [-2.04, 6.497, 17.719], [0.129, 4.329, 20.047], [-2.038, 6.496, 20.051], [-2.038, 2.162, 20.036], [-4.206, 4.329, 20.049], [2.298, 4.328, 20.089], [0.128, 6.5, 20.106], [0.134, 2.163, 20.107], [-2.038, 4.333, 20.108]]}, "structure_relaxed_in_r2scan": {"lattice_angstrom": [[4.336, 4.336, 0.0], [-4.336, 4.336, 0.0], [2.301, 0.006, 36.692]], "species": ["C", "C", "C", "C", "Nb", "Nb", "Nb", "Nb", "Nb", "Nb", "Nb", "Nb", "C", "C", "Sb", "Sb", "Nb", "Ga", "Ga", "Sb", "Sb", "Ga", "Ga", "Sb", "Sb", "Ga", "Ga", "Sb", "Sb", "Ga", "Ga", "Sb", "Sb", "Ga", "Ga", "Sb", "Sb", "Ga", "Ga", "Sb", "Sb", "Ga", "Nb", "Sb", "Sb", "Ga", "C", "Nb", "Nb", "Nb", "Nb", "Nb", "Nb", "C", "C", "C", "C", "Nb", "Nb", "C", "C", "C", "C", "Nb", "Nb", "Nb", "Nb", "C", "C", "C", "C", "Nb", "Nb", "Nb", "Nb"], "cartesian_positions_angstrom": [[-0.001, 8.674, -14.451], [-0.002, 4.318, -14.472], [2.172, 6.497, -14.477], [-2.176, 6.497, -14.476], [-2.168, 4.329, -14.543], [2.165, 4.329, -14.54], [-0.002, 6.499, -14.467], [-0.002, 2.16, -14.396], [-0.002, 8.608, -12.352], [-0.003, 4.389, -12.356], [2.089, 6.499, -12.274], [-2.094, 6.498, -12.274], [-0.002, 2.164, -12.228], [-0.002, 6.496, -12.179], [-2.168, 4.334, -10.228], [2.163, 4.334, -10.229], [-0.004, 2.176, -10.2], [-0.002, 4.354, -8.461], [-0.002, 8.661, -8.468], [0.0, 2.17, -6.854], [-0.0, 6.508, -6.925], [-2.168, 2.168, -5.366], [2.168, 2.168, -5.366], [-2.168, 4.336, -3.833], [2.168, 4.336, -3.833], [0.0, 0.0, -2.3], [0.0, 4.336, -2.3], [0.0, 2.168, -0.766], [0.0, 6.504, -0.766], [-2.168, 2.168, 0.766], [2.168, 2.168, 0.766], [-2.168, 4.336, 2.3], [2.168, 4.336, 2.3], [0.0, 0.0, 3.833], [0.0, 4.336, 3.833], [0.0, 2.168, 5.366], [0.0, 6.504, 5.366], [-2.165, 2.204, 6.915], [2.171, 2.133, 6.914], [-2.872, 4.338, 8.329], [2.247, 4.335, 8.531], [-0.275, 4.333, 9.136], [-2.035, 4.333, 11.13], [0.107, 2.168, 11.203], [0.108, 6.5, 11.2], [2.338, 4.334, 11.338], [-2.058, 4.332, 13.252], [-2.051, 6.51, 13.248], [-2.05, 2.153, 13.247], [0.131, 4.334, 13.24], [-4.23, 4.332, 13.282], [-2.039, 4.331, 15.399], [2.295, 4.33, 15.494], [0.121, 4.331, 15.403], [-2.039, 2.173, 15.409], [-2.038, 6.49, 15.406], [-4.201, 4.332, 15.416], [0.128, 6.494, 15.527], [0.126, 2.167, 15.525], [0.129, 6.5, 17.694], [2.299, 4.33, 17.708], [-2.037, 4.331, 17.721], [0.13, 2.163, 17.694], [-2.039, 2.161, 17.677], [-4.201, 4.331, 17.679], [0.122, 4.33, 17.68], [-2.037, 6.503, 17.671], [0.13, 4.331, 19.96], [-2.037, 6.498, 19.917], [-2.037, 2.166, 19.922], [-4.203, 4.332, 19.962], [2.3, 4.348, 19.98], [0.118, 6.499, 19.978], [0.145, 2.163, 19.978], [-2.038, 4.314, 20.027]]}}], "notes_on_the_results": {"notes": ["in cells 2 and 3 the two interfaces together are rich in the semiconductor's anions, as the search could choose among a face's endings and add atoms; a real contact with fewer to draw on could have another barrier", "the chemical potentials given are in the middle of the range that the two crystals allow; the search could add or remove atoms at those, as if from a reservoir, and the interface energy includes what that gained; had the two crystals been their only source, with pure elements left over, the same cells would give about 2.0 J/m², or less if those elements reacted in turn", "at electron barriers under 0.20 eV the Fermi level is inside r²SCAN's own conduction band, whose electrons may hold the barrier up", "the calculated gap is 0.2 to 0.4 eV narrower than the measured one"]}, "run_times": ["structure search with the learned potential PET-MAD, 3 runs (75 to 186 atoms): 600 to 838 s each on 16 vCPUs (AMD EPYC, Intel Xeon).", "r²SCAN relaxation in our DFT code, 3 runs (75 to 186 atoms): 62 to 463 s each on 16 vCPUs (AMD EPYC).", "r²SCAN single point in our DFT code (110 atoms): 660 s on 16 vCPUs (AMD EPYC).", "r²SCAN single point in our DFT code (186 atoms): 289 s on 60 vCPUs (AMD EPYC).", "r²SCAN single point in our DFT code (75 atoms): 47 s on 16 vCPUs (AMD EPYC)."]}